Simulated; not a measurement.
{"film": "amorphous SiO₂", "gas": "H₂", "bond": "Si–O", "reaction": "Si–O + H₂ → Si–H + H–O", "method": "Plane-wave PAW DFT in VASP 6.6.1, at Γ, in fixed periodic cells with one molecule and no spin. The learned potential PET-MAD, with D3(BJ), proposed paths from each bond's roomiest sides, chose the bonds that DFT repeats, and chose the optimiser's steps. r²SCAN+rVV10 converged every minimum and saddle on its own forces at 400 eV, and relaxed down both sides of each saddle. Vibrations, and the energies that an outcome or a doubt quotes, are also at those settings. The other energies are single points at those structures, at 600 eV and with harder PAW datasets for most non-metals, in r²SCAN+rVV10, r²SCAN, rev-vdW-DF2 and PBE0-D3(BJ), of which the last three may prefer other structures. The top and the products were also tried as a triplet and with opposed spins, in r²SCAN+rVV10.", "cells": "The film is modelled by 6 periodic cells, with no surface, which were chosen from 12 for a low energy, a wide gap and few dangling bonds. First the learned potential PET-MAD-S 1.6 quenched them from the melt at a median of about 80 K/ps, with springs to keep hot anions from pairing. r²SCAN, in an earlier build of our DFT code, then aged each by keeping whichever of over 100 local disturbances lowered it, and r²SCAN+rVV10 relaxed it to zero stress. This record uses 3 of them, with their atoms relaxed again in VASP.", "atoms_in_a_cell": {"O": 72, "Si": 36}, "check_against_measurements": "These reactions missed our check against the literature, which is thin, and covers only H₂O and H₂ at Si–O, Ge–O, Si–Si and Si–N. With zero-point energies, r²SCAN+rVV10's lowest energies of reaction were 0.5 to 1.6 eV under four measured enthalpies, in silica, a sodium silicate and amorphous silicon, with one sign right. That mean error of 1.1 eV, or 530% of their size, misses both our first mark of 35% and the looser 0.3 eV that replaced it. Looking afterwards, we found each measured value between our lowest and typical ones, so these quickly made cells' most strained bonds are probably weaker than those that such measurements see. Only two of three measured orders were right, as H₂ came out harder to free from silicon than from its nitride. Two barriers met their mark of 25% on average, which says little: H₂'s release from silicon was 36% too high, and SiO₂'s typical barrier for H₂O matched a value that a model only extrapolates from the growth of cracks.", "known_errors": "In 14 such reactions of small molecules, all four functionals put the top too low against CCSD(T), by 0.16 to 0.23 eV on average (12 to 18%). So their agreement doesn't bound the error, and a rate may be 10³ to 10⁴ times too high at 25 °C, though tunnelling would raise the true one. Their energies of reaction were 0.03 to 0.05 eV off (4 to 8%). At 26 bonds in films, none of them a sulphide or selenide, our second DFT code agreed in r²SCAN+rVV10 to about 0.01 eV (1 to 2%). So did a 2×2×2 mesh, but for In₂O₃ and silicon's Si–Si, where it was 0.05 to 0.08 eV higher (3 to 13%). The search can miss the molecule's lowest pose near a bond, which leaves a barrier too low. The rest is by the learned potential. In a cell twice as wide, tops moved by 0.05 eV on average (3%) and products by 0.08 eV (13%), mostly down. The choice of random bonds leaves a typical value unsure by about 0.2 eV (11% of a top, and 27% of an energy of reaction), and a lowest value depends on these cells' few most strained bonds. In eight cases of silicon's compounds with no metal, a search with twice the effort moved no lowest or median top or energy of reaction by over 0.07 eV (7% of their mean size).", "definitions": "The molecule H–Y splits across one of the film's bonds M–X, to give M–Y and X–H. Here M is Si, X is O, and Y is the molecule's other H. Energies over the free gas include the strain of making room in a cell of fixed volume, which a surface would spare, and which can outweigh the bonds' own energies in a dense film or for a large molecule. The molecule reacts alone, inside the film. A second molecule, a surface, a charge or a radical can lower the barrier greatly. Other reactions, as where H goes to an atom that isn't bonded to M, weren't searched, and may be easier or end lower. These products too may lie lower once they have moved further apart. The top is the path's highest saddle, and the barrier counts from the lowest minimum found before it, which is usually the intact molecule near the bond or bound to M. Its way through the film to that minimum isn't included, and may be the slower step. The potential also proposed other forms of the molecule and of the products near the path's two ends, and the ways between those and the path weren't followed. The energy of reaction is that of the products' lowest form found. Where the film relaxed lower once the gas was taken away, energies count from that. Rates are for one bond, by harmonic transition-state theory, with no tunnelling or back reaction. Only the molecule, M, X and X's own H vibrate, none more softly than 60 cm⁻¹. A prefactor goes with the barrier as given, and so holds the zero-point term. The rate at 1 bar is the rate once there times the chance that a molecule is there, in equilibrium with an ideal gas, and free energies have each gas at 1 bar. The film needn't last at these temperatures.", "search": "The cells have 432 such bonds. The potential searched 24 at random, and 24 more whose tops or products were their cell's lowest in a quicker look at the rest. At the random ones it found a saddle at 24. Those counts aren't DFT's.", "summary_eV": {"the lowest top over the free gas": {"r²SCAN+rVV10": 1.96, "r²SCAN": 2.06, "rev-vdW-DF2": 1.98, "PBE0-D3(BJ)": 1.93}, "the barrier at the bond with the lowest top": {"r²SCAN+rVV10": 1.89, "r²SCAN": 1.88, "rev-vdW-DF2": 1.89, "PBE0-D3(BJ)": 1.87}, "the lowest energy of reaction": {"r²SCAN+rVV10": 0.27, "r²SCAN": 0.35, "rev-vdW-DF2": 0.31, "PBE0-D3(BJ)": 0.15}, "a typical top over the free gas": {"r²SCAN+rVV10": 2.64, "r²SCAN": 2.74, "rev-vdW-DF2": 2.57, "PBE0-D3(BJ)": 2.61, "note": "It's over 3 bonds."}, "a typical barrier": {"r²SCAN+rVV10": 2.74, "r²SCAN": 2.76, "rev-vdW-DF2": 2.66, "PBE0-D3(BJ)": 2.73, "note": "It's over 3 bonds."}, "a typical energy of reaction": {"r²SCAN+rVV10": 1.5, "r²SCAN": 1.61, "rev-vdW-DF2": 1.48, "PBE0-D3(BJ)": 1.41, "note": "It's over 3 bonds."}}, "methods_agree_on": {"the sign of the lowest energy of reaction": true, "the sign of a typical energy of reaction": true, "the order of the bonds' tops": true, "the order of their energies of reaction": true}, "bonds": [{"cell": 1, "atoms_M_and_X": [74, 47], "chosen_for": "a low top", "outcome": "The path has one saddle. The products' lowest form is 0.11 eV under the path's own end.", "over_the_free_gas_and_the_bare_film_eV": {"before the top": {"r²SCAN+rVV10": -0.11, "r²SCAN": -0.01, "rev-vdW-DF2": -0.09, "PBE0-D3(BJ)": -0.13}, "top": {"r²SCAN+rVV10": 2.05, "r²SCAN": 2.16, "rev-vdW-DF2": 2.04, "PBE0-D3(BJ)": 2.05}, "products": {"r²SCAN+rVV10": 0.47, "r²SCAN": 0.58, "rev-vdW-DF2": 0.41, "PBE0-D3(BJ)": 0.43}}, "barrier_eV": {"r²SCAN+rVV10": 2.16, "r²SCAN": 2.17, "rev-vdW-DF2": 2.13, "PBE0-D3(BJ)": 2.17}, "r²SCAN+rVV10": {"zero-point_energies_to_add_eV": {"before the top": 0.06, "top": 0.11, "products": 0.25}, "top's_imaginary_wavenumber_with_the_rest_of_the_film_held_per_cm": 1085, "bare_film": {"M's_neighbours_Å": "O 1.59, O 1.61, O 1.62, O 1.62", "X's_neighbours_Å": "Si 1.62, Si 1.63", "angles_at_X_from_M_degrees": [132], "distances_Å": {"M–X": 1.62}, "Bader_charges": {"M": 3.27, "X": -1.63}, "gap_at_Γ_eV": {"r²SCAN+rVV10": 6.27, "PBE0-D3(BJ)": 8.3}}, "before the top": {"distances_Å": {"M–X": 1.62, "M–Y": 3.51, "Y–H": 0.75, "X–H": 3.25}, "Bader_charges": {"M": 3.27, "X": -1.63, "Y": 0.01, "H": -0.01}, "Y's_neighbours_Å": "H 0.75", "gap_at_Γ_eV": {"r²SCAN+rVV10": 6.32, "PBE0-D3(BJ)": 8.36}}, "top": {"distances_Å": {"M–X": 1.88, "M–Y": 1.67, "Y–H": 0.98, "X–H": 1.27}, "Bader_charges": {"M": 3.23, "X": -1.52, "Y": -0.48, "H": 0.41}, "gap_at_Γ_eV": {"r²SCAN+rVV10": 6.04, "PBE0-D3(BJ)": 7.96}}, "products": {"distances_Å": {"M–X": 2.7, "M–Y": 1.46, "Y–H": 3.34, "X–H": 0.97}, "Bader_charges": {"M": 3.13, "X": -1.46, "Y": -0.65, "H": 0.66}, "Y's_neighbours_Å": "Si 1.46", "gap_at_Γ_eV": {"r²SCAN+rVV10": 6.18, "PBE0-D3(BJ)": 8.2}}, "atoms_about_M_at_the_top_Å": "Si(M) 0.00 0.00 0.00; O -1.24 0.97 -0.26; O 1.05 -0.36 -1.18; O 0.92 0.97 0.99; H(Y) -0.12 -0.98 1.35; H(H) -0.59 -1.51 0.67; O(X) -0.98 -1.51 -0.54; Si -0.40 -2.58 -1.64; O 0.86 -3.36 -0.99; O -0.07 -1.95 -3.10; O 0.56 -3.84 1.60; O 0.59 -2.26 3.74; O -1.57 -3.65 -1.99; O -1.66 -3.07 2.82", "rates": {"25 °C": {"log10_prefactor_per_s": 11.0, "log10_rate_once_there_per_s": -25.4, "log10_rate_at_1_bar_per_s": -28.9, "its_range_over_the_methods": [-30.7, -28.7], "free_energy_of_reaction_eV": 1.01}, "400 °C": {"log10_prefactor_per_s": 11.0, "log10_rate_once_there_per_s": -5.2, "log10_rate_at_1_bar_per_s": -9.1, "its_range_over_the_methods": [-9.9, -9.0], "free_energy_of_reaction_eV": 1.48}, "900 °C": {"log10_prefactor_per_s": 10.8, "log10_rate_once_there_per_s": 1.5, "log10_rate_at_1_bar_per_s": -2.4, "its_range_over_the_methods": [-2.8, -2.3], "free_energy_of_reaction_eV": 2.11}}}}, {"cell": 1, "atoms_M_and_X": [101, 4], "chosen_for": "being typical", "outcome": "The path has one saddle.", "over_the_free_gas_and_the_bare_film_eV": {"before the top": {"r²SCAN+rVV10": -0.12, "r²SCAN": -0.04, "rev-vdW-DF2": -0.13, "PBE0-D3(BJ)": -0.15}, "top": {"r²SCAN+rVV10": 2.68, "r²SCAN": 2.78, "rev-vdW-DF2": 2.63, "PBE0-D3(BJ)": 2.63}, "products": {"r²SCAN+rVV10": 1.38, "r²SCAN": 1.49, "rev-vdW-DF2": 1.41, "PBE0-D3(BJ)": 1.29}}, "barrier_eV": {"r²SCAN+rVV10": 2.8, "r²SCAN": 2.82, "rev-vdW-DF2": 2.76, "PBE0-D3(BJ)": 2.77}, "r²SCAN+rVV10": {"zero-point_energies_to_add_eV": {"before the top": 0.03, "top": 0.13, "products": 0.26}, "top's_imaginary_wavenumber_with_the_rest_of_the_film_held_per_cm": 769, "bare_film": {"M's_neighbours_Å": "O 1.61, O 1.62, O 1.62, O 1.63", "X's_neighbours_Å": "Si 1.61, Si 1.63", "angles_at_X_from_M_degrees": [142], "distances_Å": {"M–X": 1.63}, "Bader_charges": {"M": 3.28, "X": -1.63}, "gap_at_Γ_eV": {"r²SCAN+rVV10": 6.27, "PBE0-D3(BJ)": 8.3}}, "before the top": {"distances_Å": {"M–X": 1.62, "M–Y": 3.62, "Y–H": 0.75, "X–H": 2.77}, "Bader_charges": {"M": 3.28, "X": -1.63, "Y": -0.01, "H": 0.01}, "Y's_neighbours_Å": "H 0.75", "gap_at_Γ_eV": {"r²SCAN+rVV10": 6.32, "PBE0-D3(BJ)": 8.36}}, "top": {"distances_Å": {"M–X": 1.83, "M–Y": 1.68, "Y–H": 1.25, "X–H": 1.07}, "Bader_charges": {"M": 3.21, "X": -1.54, "Y": -0.62, "H": 0.6}, "gap_at_Γ_eV": {"r²SCAN+rVV10": 5.24, "PBE0-D3(BJ)": 7.01}}, "products": {"distances_Å": {"M–X": 2.73, "M–Y": 1.46, "Y–H": 3.13, "X–H": 0.97}, "Bader_charges": {"M": 3.14, "X": -1.47, "Y": -0.66, "H": 0.66}, "Y's_neighbours_Å": "Si 1.46", "gap_at_Γ_eV": {"r²SCAN+rVV10": 6.06, "PBE0-D3(BJ)": 7.97}}, "atoms_about_M_at_the_top_Å": "Si(M) 0.00 0.00 0.00; O 0.95 -0.07 -1.33; O -0.46 1.41 0.69; O -1.44 -0.46 -0.73; H(Y) 1.39 0.05 0.95; O(X) 0.00 -1.50 1.04; H(H) 0.91 -1.03 1.37; Si 2.52 -0.22 -1.70; Si -1.01 -2.48 1.94; O -2.43 -1.71 2.00; O 3.46 0.86 -0.96; O -0.35 -2.54 3.40; O -1.05 -3.95 1.29", "rates": {"25 °C": {"log10_prefactor_per_s": 9.2, "log10_rate_once_there_per_s": -38.2, "log10_rate_at_1_bar_per_s": -39.8, "its_range_over_the_methods": [-41.6, -39.0], "free_energy_of_reaction_eV": 1.93}, "400 °C": {"log10_prefactor_per_s": 9.2, "log10_rate_once_there_per_s": -11.7, "log10_rate_at_1_bar_per_s": -14.0, "its_range_over_the_methods": [-14.8, -13.6], "free_energy_of_reaction_eV": 2.41}, "900 °C": {"log10_prefactor_per_s": 9.1, "log10_rate_once_there_per_s": -2.9, "log10_rate_at_1_bar_per_s": -5.2, "its_range_over_the_methods": [-5.7, -5.0], "free_energy_of_reaction_eV": 3.05}}}}, {"cell": 2, "atoms_M_and_X": [76, 51], "chosen_for": "low products", "outcome": "The path has one saddle.", "over_the_free_gas_and_the_bare_film_eV": {"before the top": {"r²SCAN+rVV10": 0.1, "r²SCAN": 0.2, "rev-vdW-DF2": 0.15, "PBE0-D3(BJ)": 0.08}, "top": {"r²SCAN+rVV10": 2.32, "r²SCAN": 2.41, "rev-vdW-DF2": 2.35, "PBE0-D3(BJ)": 2.25}, "products": {"r²SCAN+rVV10": 0.27, "r²SCAN": 0.36, "rev-vdW-DF2": 0.29, "PBE0-D3(BJ)": 0.16}}, "barrier_eV": {"r²SCAN+rVV10": 2.22, "r²SCAN": 2.21, "rev-vdW-DF2": 2.2, "PBE0-D3(BJ)": 2.17}, "r²SCAN+rVV10": {"zero-point_energies_to_add_eV": {"before the top": 0.12, "top": 0.15, "products": 0.24}, "top's_imaginary_wavenumber_with_the_rest_of_the_film_held_per_cm": 908, "bare_film": {"M's_neighbours_Å": "O 1.60, O 1.63, O 1.63, O 1.64", "X's_neighbours_Å": "Si 1.64, Si 1.65", "angles_at_X_from_M_degrees": [157], "distances_Å": {"M–X": 1.64}, "Bader_charges": {"M": 3.26, "X": -1.64}, "gap_at_Γ_eV": {"r²SCAN+rVV10": 6.22, "PBE0-D3(BJ)": 8.25}}, "before the top": {"distances_Å": {"M–X": 1.64, "M–Y": 2.85, "Y–H": 0.74, "X–H": 3.17}, "Bader_charges": {"M": 3.26, "X": -1.64, "Y": -0.01, "H": 0.01}, "Y's_neighbours_Å": "H 0.74", "gap_at_Γ_eV": {"r²SCAN+rVV10": 6.24, "PBE0-D3(BJ)": 8.27}}, "top": {"distances_Å": {"M–X": 1.99, "M–Y": 1.59, "Y–H": 1.06, "X–H": 1.17}, "Bader_charges": {"M": 3.21, "X": -1.52, "Y": -0.55, "H": 0.49}, "gap_at_Γ_eV": {"r²SCAN+rVV10": 5.82, "PBE0-D3(BJ)": 7.67}}, "products": {"distances_Å": {"M–X": 3.66, "M–Y": 1.45, "Y–H": 2.88, "X–H": 0.97}, "Bader_charges": {"M": 3.11, "X": -1.48, "Y": -0.64, "H": 0.67}, "Y's_neighbours_Å": "Si 1.45", "gap_at_Γ_eV": {"r²SCAN+rVV10": 6.17, "PBE0-D3(BJ)": 8.11}}, "atoms_about_M_at_the_top_Å": "Si(M) 0.00 0.00 0.00; H(Y) 0.93 1.15 -0.56; O 1.30 -0.91 0.29; O -0.81 0.08 -1.42; O -1.08 -0.98 0.77; H(H) 0.57 1.67 0.29; O(X) -0.16 1.58 1.21; Si -2.55 -0.76 1.39; O 3.06 1.39 1.02; Si -0.89 2.96 1.79; O 1.81 3.37 -0.27; O -2.48 2.75 1.61; Si 3.02 2.98 0.74; O -0.33 4.21 0.90; O -0.71 3.27 3.36", "rates": {"25 °C": {"log10_prefactor_per_s": 11.9, "log10_rate_once_there_per_s": -25.6, "log10_rate_at_1_bar_per_s": -34.2, "its_range_over_the_methods": [-35.8, -33.1], "free_energy_of_reaction_eV": 0.8}, "400 °C": {"log10_prefactor_per_s": 11.9, "log10_rate_once_there_per_s": -4.7, "log10_rate_at_1_bar_per_s": -11.5, "its_range_over_the_methods": [-12.2, -11.1], "free_energy_of_reaction_eV": 1.24}, "900 °C": {"log10_prefactor_per_s": 11.7, "log10_rate_once_there_per_s": 2.2, "log10_rate_at_1_bar_per_s": -3.9, "its_range_over_the_methods": [-4.3, -3.6], "free_energy_of_reaction_eV": 1.82}}}}, {"cell": 2, "atoms_M_and_X": [106, 51], "chosen_for": "a low top", "outcome": "The path has one saddle.", "over_the_free_gas_and_the_bare_film_eV": {"before the top": {"r²SCAN+rVV10": 0.08, "r²SCAN": 0.18, "rev-vdW-DF2": 0.09, "PBE0-D3(BJ)": 0.07}, "top": {"r²SCAN+rVV10": 1.96, "r²SCAN": 2.06, "rev-vdW-DF2": 1.98, "PBE0-D3(BJ)": 1.93}, "products": {"r²SCAN+rVV10": 0.27, "r²SCAN": 0.35, "rev-vdW-DF2": 0.31, "PBE0-D3(BJ)": 0.15}}, "barrier_eV": {"r²SCAN+rVV10": 1.89, "r²SCAN": 1.88, "rev-vdW-DF2": 1.89, "PBE0-D3(BJ)": 1.87}, "r²SCAN+rVV10": {"zero-point_energies_to_add_eV": {"before the top": 0.09, "top": 0.12, "products": 0.27}, "top's_imaginary_wavenumber_with_the_rest_of_the_film_held_per_cm": 1009, "bare_film": {"M's_neighbours_Å": "O 1.61, O 1.62, O 1.63, O 1.65", "X's_neighbours_Å": "Si 1.64, Si 1.65", "angles_at_X_from_M_degrees": [157], "distances_Å": {"M–X": 1.65}, "Bader_charges": {"M": 3.27, "X": -1.64}, "gap_at_Γ_eV": {"r²SCAN+rVV10": 6.22, "PBE0-D3(BJ)": 8.25}}, "before the top": {"distances_Å": {"M–X": 1.65, "M–Y": 3.3, "Y–H": 0.74, "X–H": 2.53}, "Bader_charges": {"M": 3.27, "X": -1.64, "Y": 0.01, "H": -0.01}, "Y's_neighbours_Å": "H 0.74", "gap_at_Γ_eV": {"r²SCAN+rVV10": 6.26, "PBE0-D3(BJ)": 8.29}}, "top": {"distances_Å": {"M–X": 2.0, "M–Y": 1.68, "Y–H": 0.97, "X–H": 1.26}, "Bader_charges": {"M": 3.21, "X": -1.52, "Y": -0.48, "H": 0.42}, "gap_at_Γ_eV": {"r²SCAN+rVV10": 6.09, "PBE0-D3(BJ)": 7.97}}, "products": {"distances_Å": {"M–X": 2.97, "M–Y": 1.46, "Y–H": 2.21, "X–H": 0.98}, "Bader_charges": {"M": 3.12, "X": -1.49, "Y": -0.65, "H": 0.67}, "Y's_neighbours_Å": "Si 1.46", "gap_at_Γ_eV": {"r²SCAN+rVV10": 6.27, "PBE0-D3(BJ)": 8.19}}, "atoms_about_M_at_the_top_Å": "Si(M) 0.00 0.00 0.00; O -1.54 -0.37 -0.31; O 0.50 1.18 -1.01; O -0.24 0.59 1.52; H(Y) 1.47 -0.52 0.63; H(H) 1.34 -1.23 -0.02; O(X) 0.59 -1.66 -0.94; Si 0.59 -3.09 -1.72; O 3.54 0.90 0.15; Si 3.76 0.03 -1.18; O 3.75 -1.56 -0.85; O 0.00 -2.89 -3.22; O -0.42 -4.20 -1.08; O 2.04 -3.77 -1.67", "rates": {"25 °C": {"log10_prefactor_per_s": 11.7, "log10_rate_once_there_per_s": -20.2, "log10_rate_at_1_bar_per_s": -27.6, "its_range_over_the_methods": [-29.1, -27.0], "free_energy_of_reaction_eV": 0.83}, "400 °C": {"log10_prefactor_per_s": 11.5, "log10_rate_once_there_per_s": -2.6, "log10_rate_at_1_bar_per_s": -8.5, "its_range_over_the_methods": [-9.2, -8.3], "free_energy_of_reaction_eV": 1.32}, "900 °C": {"log10_prefactor_per_s": 11.4, "log10_rate_once_there_per_s": 3.3, "log10_rate_at_1_bar_per_s": -2.0, "its_range_over_the_methods": [-2.4, -1.9], "free_energy_of_reaction_eV": 1.96}}}}, {"cell": 3, "atoms_M_and_X": [83, 44], "chosen_for": "being typical", "outcome": "The path has one saddle.", "over_the_free_gas_and_the_bare_film_eV": {"before the top": {"r²SCAN+rVV10": -0.13, "r²SCAN": -0.05, "rev-vdW-DF2": -0.14, "PBE0-D3(BJ)": -0.16}, "top": {"r²SCAN+rVV10": 2.51, "r²SCAN": 2.62, "rev-vdW-DF2": 2.46, "PBE0-D3(BJ)": 2.5}, "products": {"r²SCAN+rVV10": 1.61, "r²SCAN": 1.73, "rev-vdW-DF2": 1.57, "PBE0-D3(BJ)": 1.55}}, "barrier_eV": {"r²SCAN+rVV10": 2.65, "r²SCAN": 2.67, "rev-vdW-DF2": 2.6, "PBE0-D3(BJ)": 2.66}, "r²SCAN+rVV10": {"zero-point_energies_to_add_eV": {"before the top": 0.03, "top": 0.13, "products": 0.26}, "top's_imaginary_wavenumber_with_the_rest_of_the_film_held_per_cm": 951, "bare_film": {"M's_neighbours_Å": "O 1.61, O 1.61, O 1.62, O 1.63", "X's_neighbours_Å": "Si 1.63, Si 1.63", "angles_at_X_from_M_degrees": [128], "distances_Å": {"M–X": 1.63}, "Bader_charges": {"M": 3.26, "X": -1.64}, "gap_at_Γ_eV": {"r²SCAN+rVV10": 6.23, "PBE0-D3(BJ)": 8.24}}, "before the top": {"distances_Å": {"M–X": 1.63, "M–Y": 4.07, "Y–H": 0.75, "X–H": 2.94}, "Bader_charges": {"M": 3.26, "X": -1.64, "Y": 0.01, "H": -0.01}, "Y's_neighbours_Å": "H 0.75", "gap_at_Γ_eV": {"r²SCAN+rVV10": 6.27, "PBE0-D3(BJ)": 8.29}}, "top": {"distances_Å": {"M–X": 1.87, "M–Y": 1.68, "Y–H": 1.14, "X–H": 1.12}, "Bader_charges": {"M": 3.2, "X": -1.53, "Y": -0.59, "H": 0.54}, "gap_at_Γ_eV": {"r²SCAN+rVV10": 5.45, "PBE0-D3(BJ)": 7.22}}, "products": {"distances_Å": {"M–X": 2.47, "M–Y": 1.46, "Y–H": 2.5, "X–H": 0.97}, "Bader_charges": {"M": 3.12, "X": -1.47, "Y": -0.66, "H": 0.65}, "Y's_neighbours_Å": "Si 1.46", "gap_at_Γ_eV": {"r²SCAN+rVV10": 5.88, "PBE0-D3(BJ)": 7.76}}, "atoms_about_M_at_the_top_Å": "Si(M) 0.00 0.00 0.00; O 0.80 -0.95 1.06; O -0.90 1.23 0.60; O -1.29 -0.91 -0.50; H(Y) 1.25 1.11 -0.15; H(H) 1.45 0.49 -1.08; O(X) 0.95 -0.39 -1.57; Si 2.38 -1.29 1.09; Si -1.70 -1.72 -1.83; Si -0.76 2.68 1.25; Si 0.41 -0.18 -3.13; O -1.05 -0.89 -3.11; O 2.93 -1.80 -0.36; O 0.41 1.44 -3.19; O 3.19 0.03 1.53; O 0.63 2.86 2.05; O 2.10 -2.80 -2.71; O 1.44 -0.83 -4.19", "rates": {"25 °C": {"log10_prefactor_per_s": 9.0, "log10_rate_once_there_per_s": -35.7, "log10_rate_at_1_bar_per_s": -37.0, "its_range_over_the_methods": [-38.9, -36.1], "free_energy_of_reaction_eV": 2.17}, "400 °C": {"log10_prefactor_per_s": 9.0, "log10_rate_once_there_per_s": -10.8, "log10_rate_at_1_bar_per_s": -12.8, "its_range_over_the_methods": [-13.6, -12.4], "free_energy_of_reaction_eV": 2.65}, "900 °C": {"log10_prefactor_per_s": 8.9, "log10_rate_once_there_per_s": -2.5, "log10_rate_at_1_bar_per_s": -4.6, "its_range_over_the_methods": [-5.1, -4.4], "free_energy_of_reaction_eV": 3.29}}}}, {"cell": 3, "atoms_M_and_X": [100, 18], "chosen_for": "being typical", "outcome": "The path has 2 saddles.", "over_the_free_gas_and_the_bare_film_eV": {"before the top": {"r²SCAN+rVV10": -0.05, "r²SCAN": 0.04, "rev-vdW-DF2": 0.01, "PBE0-D3(BJ)": -0.06}, "top": {"r²SCAN+rVV10": 2.72, "r²SCAN": 2.83, "rev-vdW-DF2": 2.62, "PBE0-D3(BJ)": 2.69}, "products": {"r²SCAN+rVV10": 1.53, "r²SCAN": 1.61, "rev-vdW-DF2": 1.46, "PBE0-D3(BJ)": 1.4}}, "barrier_eV": {"r²SCAN+rVV10": 2.77, "r²SCAN": 2.78, "rev-vdW-DF2": 2.61, "PBE0-D3(BJ)": 2.75}, "r²SCAN+rVV10": {"zero-point_energies_to_add_eV": {"before the top": 0.08, "top": 0.14, "products": 0.27}, "top's_imaginary_wavenumber_with_the_rest_of_the_film_held_per_cm": 729, "each_step's_start,_saddle_and_end_over_the_path's_start,_at_the_search's_settings,_eV": [[0.0, 2.77, 2.64], [2.64, 2.65, 1.59]], "bare_film": {"M's_neighbours_Å": "O 1.59, O 1.62, O 1.62, O 1.64", "X's_neighbours_Å": "Si 1.61, Si 1.62", "angles_at_X_from_M_degrees": [139], "distances_Å": {"M–X": 1.62}, "Bader_charges": {"M": 3.26, "X": -1.64}, "gap_at_Γ_eV": {"r²SCAN+rVV10": 6.23, "PBE0-D3(BJ)": 8.24}}, "before the top": {"distances_Å": {"M–X": 1.62, "M–Y": 3.26, "Y–H": 0.74, "X–H": 2.69}, "Bader_charges": {"M": 3.26, "X": -1.64, "Y": 0.02, "H": -0.02}, "Y's_neighbours_Å": "H 0.74", "gap_at_Γ_eV": {"r²SCAN+rVV10": 6.3, "PBE0-D3(BJ)": 8.3}}, "top": {"distances_Å": {"M–X": 1.81, "M–Y": 1.66, "Y–H": 1.28, "X–H": 1.06}, "Bader_charges": {"M": 3.2, "X": -1.56, "Y": -0.63, "H": 0.61}, "gap_at_Γ_eV": {"r²SCAN+rVV10": 5.03, "PBE0-D3(BJ)": 6.78}}, "products": {"distances_Å": {"M–X": 3.11, "M–Y": 1.45, "Y–H": 2.33, "X–H": 0.97}, "Bader_charges": {"M": 3.11, "X": -1.5, "Y": -0.66, "H": 0.68}, "Y's_neighbours_Å": "Si 1.45", "gap_at_Γ_eV": {"r²SCAN+rVV10": 6.18, "PBE0-D3(BJ)": 8.08}}, "atoms_about_M_at_the_top_Å": "Si(M) 0.00 0.00 0.00; O 0.39 0.12 -1.57; H(Y) -0.11 1.65 0.12; O 1.09 0.07 1.25; O -0.33 -1.65 -0.04; O(X) -1.76 0.39 0.15; H(H) -1.36 1.37 0.18; Si 0.87 1.47 -2.30; Si 0.69 0.35 2.81; O -0.61 1.29 2.72; O 2.14 2.01 -1.43; Si -3.28 -0.26 0.32; O -0.24 2.62 -2.50; O -3.17 -1.29 1.56; O -3.63 -1.06 -1.01; O -2.79 2.64 1.96; O -4.24 1.01 0.57", "rates": {"25 °C": {"log10_prefactor_per_s": 11.1, "log10_rate_once_there_per_s": -35.7, "log10_rate_at_1_bar_per_s": -40.7, "its_range_over_the_methods": [-42.5, -39.0], "free_energy_of_reaction_eV": 2.09}, "400 °C": {"log10_prefactor_per_s": 11.2, "log10_rate_once_there_per_s": -9.6, "log10_rate_at_1_bar_per_s": -14.4, "its_range_over_the_methods": [-15.2, -13.7], "free_energy_of_reaction_eV": 2.57}, "900 °C": {"log10_prefactor_per_s": 11.0, "log10_rate_once_there_per_s": -0.9, "log10_rate_at_1_bar_per_s": -5.4, "its_range_over_the_methods": [-5.9, -5.0], "free_energy_of_reaction_eV": 3.21}}}}], "run_times": ["r²SCAN+rVV10 relaxation of the film alone, in VASP, 3 runs (108 atoms): 171 to 280 s each on 16 vCPUs (AMD EPYC, Intel Xeon).", "a search for the reaction's paths with the learned potential PET-MAD and D3(BJ), 3 runs (110 atoms): 1,253 to 2,196 s each on 32 vCPUs (AMD EPYC).", "r²SCAN+rVV10 search for the saddle and its two sides, in VASP, with the learned potential PET-MAD choosing the steps, 6 runs (110 atoms): 1,762 to 3,689 s each on 16 vCPUs (AMD EPYC).", "r²SCAN+rVV10 relaxation of the products, in VASP, with the learned potential PET-MAD choosing the steps, 6 runs (110 atoms): 214 to 628 s each on 16 vCPUs (AMD EPYC).", "single points in r²SCAN+rVV10, then rev-vdW-DF2, then r²SCAN, then PBE0-D3(BJ), in VASP, 22 runs (2 to 110 atoms): 162 to 1,809 s each on 16 vCPUs (AMD EPYC, Intel Xeon).", "r²SCAN+rVV10 vibrations of the reacting atoms, by finite differences, in VASP, 24 runs (108 to 110 atoms): 554 to 2,236 s each on 16 vCPUs (AMD EPYC, Intel Xeon).", "r²SCAN+rVV10 single points with no spin, opposed spins and as a triplet, in VASP, 12 runs (110 atoms): 510 to 1,532 s each on 16 vCPUs (AMD EPYC, Intel Xeon).", "r²SCAN+rVV10 relaxation of the film once the gas is taken out, in VASP, with the learned potential PET-MAD choosing the steps, 6 runs (108 atoms): 126 to 294 s each on 16 vCPUs (AMD EPYC, Intel Xeon).", "r²SCAN+rVV10 relaxation and vibrations of the free gas, in VASP (2 atoms): 198 s on 16 vCPUs (AMD EPYC)."]}